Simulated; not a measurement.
{"formula": "MgWO4", "space_group": "P2/c", "property": "effective masses", "method": {"name": "r²SCAN without spin–orbit coupling or phonons, as the bare bands' conductivity masses, averaged over each edge's carriers at 300 K", "program": "The DFT code and BoltzTraP2 26.3.1", "known_error": "In our tests against HSE06 with spin–orbit coupling, r²SCAN's mean masses were 8% off for the electrons of 12 semiconductors and 13% off for the holes of nine, which were mostly too light."}, "notes": ["A carrier's mass is the harmonic mean over directions.", "The distance to the next band is the least at one k-point, among the states within 0.1 eV of the edge.", "Coordinates of k are in the reciprocal axes of the conventional cell.", "The remaining notes are on the crystal's structure and ground state.", "A crystal with this formula and space group has been made, but this one began from another, predicted structure, and needn't have the same arrangement of atoms.", "In a wide-gap oxide of Ti, V, Nb, Ta, Mo or W, the gap in r²SCAN is typically 0 to 15% below the measured edge of absorption, by our tests."], "values": {"electron_mass_mₑ": 2.3, "electron_masses_by_direction_mₑ": {"at 11° from c": 1.7, "along b": 2.6, "at 11° from the normal to the bc plane": 3.0}, "electron_density_of_states_mass_mₑ": 3.5, "effective_density_of_conduction_states_at_300_K_per_cm3": 1.6e+20, "conduction_bottom_at": "near k = (0.19, 0.5, −0.23)", "distance_to_the_next_conduction_band_eV": 0.58, "hole_mass_mₑ": 2.7, "hole_masses_by_direction_mₑ": {"at 18° from a": 2.2, "along b": 2.7, "at 18° from the normal to the ab plane": 3.3}, "hole_density_of_states_mass_mₑ": 2.5, "effective_density_of_valence_states_at_300_K_per_cm3": 1e+20, "valence_top_at": "Γ", "distance_to_the_next_valence_band_eV": 0.14}, "structure": {"cell": {"a": 5.428, "b": 5.452, "c": 5.526, "beta": 116.69}, "sites": [["Mg", "2e", 0, 0.1315, 0.25], ["W", "2f", 0.5, 0.6497, 0.25], ["O", "4g", 0.222, 0.1359, 0.6739], ["O", "4g", 0.3104, 0.3854, 0.349]], "relaxed_in": "r²SCAN", "starting_structure": "a calculated one from the Alexandria database"}, "ground_state": {"method": "r²SCAN", "program": "dft", "energy_above_hull_meV_per_atom": 51, "magnetic_order": "none"}, "notes_on_the_results": {"notes": ["The remaining notes are on the crystal's structure and ground state.", "The crystal lies 51 meV per atom above another structure of this formula, a measured one (COD 9013903) in space group P2/c too but 10% smaller in volume."]}, "run_times": {"this_property": ["r²SCAN single point with band energies, 5 runs (12 atoms, 72 k-points): from 6 s (bands at 132 k-points) to 9 s (bands at 320 k-points) on 16 vCPUs, summing to 40 s.", "r²SCAN single point with band energies (12 atoms, 72 k-points, bands at 1 k-point): 7 s on 4 vCPUs (AMD EPYC).", "BoltzTraP2, band interpolation and Boltzmann transport (12 atoms, 6 bands, 498 irreducible k-points): 14 s on 4 vCPUs (AMD EPYC).", "Together these used 12 vCPU-minutes."]}}